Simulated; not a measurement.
{"title": "On W(110) with an adatom, one W atom takes 2 CO", "sort": "ligands on a metal's adatom", "process": "A model of a step in thermal atomic layer etching. Materials and reagents are varied systematically, so this pair needn't be a known or workable etch.", "surface": "W(110) with an adatom. The reacting atom is the added W. It starts with 4 W as neighbours.", "notation": "Each energy is that of its equation's right side less the left, so it's negative where energy is released. What isn't in square brackets is a gas.", "series": [{"series": "On metals with an adatom, a metal atom takes 2 CO", "what_changes": "the surface", "here": "W(110) with an adatom"}, {"series": "On a body-centred cubic metal's (110) face with an adatom, a metal atom takes 2 CO", "what_changes": "the metal", "here": "W"}, {"series": "On W(110) with an adatom, one W atom takes one CO after another", "what_changes": "their number", "here": 2}], "method": {"slab": "The slab was cut from the crystal at r²SCAN+rVV10's lattice, with 3 atomic layers, of which the lowest is held at the bulk's places. One further atom sits where the crystal would go on. For this record DFT relaxed all but the 25 held atoms of the slab's 76 (W₇₆), in a periodic cell of 15.81 by 13.69 Å at 55° (1.77 nm²) that is 25 Å high.", "dft": "Plane-wave PAW DFT in our DFT code, with a cutoff of 570 eV (around which the plane waves fade out), a 3×3 mesh of k-points centred on Γ, Gaussian smearing of 0.1 eV and a dipole correction. Each gas is one molecule in a box, at the same cutoff. Structures were converged on r²SCAN+rVV10's own forces, to 0.03 eV/Å unless a doubt says otherwise, by our optimiser, in which a learned potential only chooses the next point. Each energy is then a single point with a search for lower electronic states, magnetic ones included. The values in rev-vdW-DF2 and RPBE are such single points on r²SCAN+rVV10's structures, and not those methods' own minima or saddles. RPBE has no dispersion term, so can put a state that dispersion binds, as it does a large adsorbed molecule, far too high.", "search": "Each changed surface was searched with the potential PET-MAD-S 1.6, learned from r²SCAN without spin, with D3(BJ) added, in 144 to 240 relaxations from random starts, short hot dynamics and ligands placed anew. The lowest forms were then annealed and ranked again by a second learned potential, for further starts. Only forms in which every ligand is whole and bonded to the reacting atom, and no other metal atom has moved by over 1.6 Å, were counted. Each ligand also had to be no more than 0.3 Å further from the adatom than from the terrace, unless DFT left it with a short bond to the adatom. Molecules' shapes and spins were searched with the learned potential OrbMol-v2. DFT relaxed the lowest one or few of each, and its own lowest is given. A lower form may exist.", "crystal": "The bulk crystal is W in the space group Im-3m, relaxed in r²SCAN+rVV10, with a 21×21×21 mesh of k-points."}, "known_errors": ["This sort of step hasn't been checked against measurements on surfaces.", "A search with twice the effort and another seed led DFT to a form of one of the changed surfaces over 0.1 eV lower in 11 of 46 repeated cases (by up to 1.33 eV). Those repeats were made without any deeper search. On halides, slabs with 1.5 to 2.1 times the atoms changed 12 cases' energies by 0.076 eV on average (2.1% of their mean size), and by at most 0.22. VASP, on the same structures and where it found the same total moments, changed 26 cases' energies by 0.035 eV on average (1.3% of their mean size), and by at most 0.18. A finer k-mesh changed 24 cases' energies by 0.007 eV on average (0.2% of their mean size), and by at most 0.08.", "Molecules and crystals passed our check of the changes between like cases, against measured or tabulated enthalpies, which include the vibrations that these energies lack. r²SCAN+rVV10's mean errors, with their shares of the enthalpies' mean size, were 0.17 eV (5%) for 19 sublimations of halides, 0.10 eV (9%) for 13 gaseous dimers and adducts, 0.31 eV (33%) for 9 gas reactions that each exchange two to four F for Cl (half of it from InF₃ alone) and 0.33 eV (35%) for 4 reactions that form gaseous acetylacetonates. In the first two groups its values mostly lie above the enthalpies. On r²SCAN+rVV10's structures the four shares were 4, 8, 50 and 52% in HSE06-D3(BJ); 11, 10, 39 and 46% in rev-vdW-DF2; 43, 42, 41 and 53% in RPBE; 4, 5, 35 and 24% in ωB97M-V.", "No carbonyl was checked against measurements, and these methods may all bind CO far too strongly. The hybrids bind two CO to gaseous CoCl₂, NiCl₂ and CuCl 24 to 59% more weakly than r²SCAN+rVV10 does.", "Energies are electronic ones, extrapolated to no smearing, with no zero-point, thermal or entropy terms and no spin–orbit coupling. They hold for this slab and coverage, and the slab's size wasn't varied for this case.", "These are differences between minima. No barrier was calculated, nor any decomposition of the ligands, and each gas is the one written molecule, though some would condense or form larger ones."], "values": [{"quantity": "energy to take up the last ligand", "definition": "[the surface with 1 CO on its W atom] + CO → [the surface with 2 CO on its W atom]", "eV": {"r²SCAN+rVV10": -3.21, "rev-vdW-DF2": -2.99, "RPBE": -2.28}, "agreement": "The 2 methods with dispersion agree on the sign, and span 0.22 eV, or 7% of r²SCAN+rVV10's value. RPBE, without dispersion, has the same sign as r²SCAN+rVV10."}, {"quantity": "energy for the atom to leave with its ligands", "definition": "[the surface with 2 CO on its W atom] → [the surface without its W atom] + W(CO)₂", "eV": {"r²SCAN+rVV10": 8.9, "rev-vdW-DF2": 8.53, "RPBE": 6.79}, "agreement": "The 2 methods with dispersion agree on the sign, and span 0.37 eV, or 4% of r²SCAN+rVV10's value. RPBE, without dispersion, has the same sign as r²SCAN+rVV10."}, {"quantity": "energy of the whole removal from this site", "definition": "[the starting surface] + 2 CO → [the surface without its W atom] + W(CO)₂", "eV": {"r²SCAN+rVV10": 3.29, "rev-vdW-DF2": 3.39, "RPBE": 2.94}, "agreement": "The 2 methods with dispersion agree on the sign, and span 0.10 eV, or 3% of r²SCAN+rVV10's value. RPBE, without dispersion, has the same sign as r²SCAN+rVV10."}, {"quantity": "energy of the whole removal from the bulk crystal", "definition": "[one W atom's share of the bulk crystal] + 2 CO → W(CO)₂", "eV": {"r²SCAN+rVV10": 4.47, "rev-vdW-DF2": 4.38, "RPBE": 3.88}, "agreement": "The 2 methods with dispersion agree on the sign, and span 0.09 eV, or 2% of r²SCAN+rVV10's value. RPBE, without dispersion, has the same sign as r²SCAN+rVV10."}], "notes": ["In the search for the surface with 1 CO on its W atom, the learned potential met a form 1.51 eV below its own lowest, in which a ligand broke up or bonded to another atom than a metal's, and which DFT didn't calculate. That form was passed over, so the state may be metastable.", "In the surface with 1 CO on its W atom one CO has a Bader charge of -1.2, so the surface has reduced it, and it's no longer a plain neutral donor.", "With 1 CO, a CO is bound side-on, by its O too.", "With 2 CO, a ligand lies over 0.3 Å nearer to a terrace atom than to the adatom, but still has a bond to both.", "In the surface with 2 CO on its W atom one CO has a Bader charge of -1.4, so the surface has reduced it, and it's no longer a plain neutral donor.", "With 2 CO, a CO is bound side-on, by its O too."], "states": {"about": "All of these are r²SCAN+rVV10's, unless a key names another method. An atom's number is its place in the cell, and a bonded neighbour is any atom within about 1.3 times the sum of the covalent radii. Atoms' moments are Hirshfeld's. Where a molecule has no bound empty level, its LUMO is a state of its box. A d band's centre is taken from 10 eV below the Fermi level to 5 eV above. The dipole is the whole cell's, and is positive where its positive end is on top. Numbers differ from state to state. Positions are those of the reacting atom, its ligands and their bonded neighbours, or of the atoms around a vacancy, with the vacuum along +z.", "each": [{"state": "the starting surface", "formula": "W₇₆", "bonded_neighbours_Å": {"W76": "W63 2.44, W64 2.44, W59 2.77, W68 2.77"}, "bonds_that_tie_it_to_the_surface_Å": {"W76": [2.44, 2.44, 2.77, 2.77]}, "bader_charges_e": {"W76": -0.19}, "work_function_eV": 4.59, "d_band_centres_from_the_fermi_level_eV": {"W76": 0.05}, "dipole_e_Å": 0.34, "positions_Å": "W59 11.06 2.30 10.45; W63 9.45 4.47 10.34; W64 12.68 4.47 10.34; W68 11.06 6.64 10.45; W76 11.06 4.47 12.17"}, {"state": "the surface with 1 CO on its W atom", "formula": "W₇₆CO", "other_starts_relaxed_by_dft_lie_higher_by_eV": [0.04, 0.23, 0.79], "bonded_neighbours_Å": {"W76": "O78 2.09, C77 2.31, W63 2.44, W64 2.52, W59 2.76, W68 2.91"}, "bonds_that_tie_it_to_the_surface_Å": {"W76": [2.44, 2.52, 2.76, 2.91]}, "ligands'_bonds_to_metal_atoms_Å": ["CO: C77–W58 2.08, C77–W59 2.33, C77–W63 2.41, C77–W76 2.31, O78–W76 2.09"], "rise_from_its_starting_place_Å": 0.03, "bader_charges_e": {"W76": 0.35, "C77": -0.08, "sum over the ligands": -1.23}, "work_function_eV": 4.84, "d_band_centres_from_the_fermi_level_eV": {"W76": -0.02}, "dipole_e_Å": 0.1}, {"state": "the surface with 2 CO on its W atom", "formula": "W₇₆C₂O₂", "other_starts_relaxed_by_dft_lie_higher_by_eV": [0.01, 0.12, 0.54, 0.63], "bonded_neighbours_Å": {"W76": "O78 1.96, O80 1.97, C77 2.46, C79 2.46, W63 2.53, W64 2.54, W59 3.02, W68 3.03"}, "bonds_that_tie_it_to_the_surface_Å": {"W76": [2.53, 2.54, 3.02, 3.03]}, "ligands'_bonds_to_metal_atoms_Å": ["CO: C77–W58 2.08, C77–W59 2.19, C77–W63 2.33, C77–W76 2.46, O78–W76 1.96", "CO: C79–W64 2.30, C79–W68 2.21, C79–W69 2.08, C79–W76 2.46, O80–W76 1.97"], "rise_from_its_starting_place_Å": 0.17, "bader_charges_e": {"W76": 0.9, "C77": -0.32, "C79": -0.31, "sum over the ligands": -2.83}, "work_function_eV": 4.83, "d_band_centres_from_the_fermi_level_eV": {"W76": -0.41}, "dipole_e_Å": 0.1, "positions_Å": "W58 7.92 2.26 10.46; W59 11.11 2.20 10.35; W63 9.47 4.51 10.37; W64 12.66 4.42 10.38; W68 11.02 6.74 10.35; W69 14.20 6.68 10.46; W76 11.05 4.46 12.34; C77 9.50 2.65 11.76; O78 10.16 2.83 12.95; C79 12.64 6.25 11.77; O80 11.91 6.14 12.91"}, {"state": "CO", "formula": "CO", "bader_charges_e": {"C1": 1.21}}, {"state": "the surface without its W atom", "formula": "W₇₅", "work_function_eV": 4.94, "dipole_e_Å": 0.0}, {"state": "W(CO)₂", "formula": "WC₂O₂", "other_starts_relaxed_by_dft_lie_higher_by_eV": [0.08, 0.56, 0.59, 0.59], "bonded_neighbours_Å": {"W1": "C4 1.88, C2 1.88"}, "bader_charges_e": {"W1": 0.87, "C2": 0.75, "C4": 0.75}, "moments_muB": {"molecule": 2.0, "W1": 1.9}, "homo_lumo_gap_eV": {"r²SCAN+rVV10": 1.27}, "positions_Å": "W1 7.05 6.51 7.61; C2 8.27 7.39 8.74; O3 9.01 7.98 9.42; C4 7.01 8.28 6.96; O5 7.02 9.38 6.59"}]}, "run_times": ["r²SCAN+rVV10 relaxation in our DFT code, with the learned potential PET-MAD choosing the steps, 10 runs (76 to 80 atoms): 454 to 2,012 s each on 32 vCPUs (AMD EPYC, Intel Xeon).", "r²SCAN+rVV10 single point in our DFT code, with a search for lower electronic states, 10 runs (76 to 80 atoms): 565 to 1,744 s each on 32 vCPUs (AMD EPYC, Intel Xeon).", "rev-vdW-DF2 single point in our DFT code, with a search for lower electronic states, 2 runs (75 to 76 atoms): 688 to 737 s each on 16 vCPUs (AMD EPYC 9755, Intel Xeon).", "RPBE single point in our DFT code, with a search for lower electronic states, 2 runs (75 to 76 atoms): 430 to 644 s each on 16 vCPUs (AMD EPYC, Intel Xeon 6975P-C).", "search for low forms with the learned potential PET-MAD and D3(BJ), 3 runs (75 to 80 atoms): 729 to 1,509 s each on 16 vCPUs (AMD EPYC).", "anneals by molecular dynamics, and relaxations with a learned potential, and not DFT, 3 runs (75 to 80 atoms): 47 to 152 s each on one shared H100.", "rev-vdW-DF2 single point in our DFT code, with a search for lower electronic states, 2 runs (78 to 80 atoms): 267 to 416 s each on 32 vCPUs (AMD EPYC, Intel Xeon).", "RPBE single point in our DFT code, with a search for lower electronic states, 2 runs (78 to 80 atoms): 431 to 441 s each on 32 vCPUs (AMD EPYC, Intel Xeon).", "search for a molecule's low forms with the learned potential OrbMol-v2, 2 runs (3 to 5 atoms): 7 to 64 s each on 8 vCPUs (AMD EPYC, Intel Xeon).", "r²SCAN+rVV10 relaxation of a molecule in our DFT code, with the learned potential OrbMol-v2 choosing the steps, 6 runs (2 to 5 atoms): 11 to 375 s each on 16 vCPUs (AMD EPYC, Intel Xeon).", "r²SCAN+rVV10 single point of a molecule in our DFT code, with a search for lower electronic states, 5 runs (2 to 5 atoms): 36 to 228 s each on 8 vCPUs (AMD EPYC, Intel Xeon).", "rev-vdW-DF2 single point of a molecule in our DFT code, with a search for lower electronic states, 2 runs (2 to 5 atoms): 18 to 77 s each on 8 vCPUs (AMD EPYC, Intel Xeon).", "RPBE single point of a molecule in our DFT code, with a search for lower electronic states, 2 runs (2 to 5 atoms): 11 to 49 s each on 8 vCPUs (AMD EPYC, Intel Xeon).", "r²SCAN+rVV10 relaxation in our DFT code, with the learned potential PET-MAD choosing the steps (75 atoms): 253 s on 16 vCPUs (Intel Xeon).", "r²SCAN+rVV10 single point in our DFT code, with a search for lower electronic states (75 atoms): 1,150 s on 16 vCPUs (AMD EPYC).", "r²SCAN+rVV10 single point of a molecule in our DFT code, with a search for lower electronic states (5 atoms): 150 s on 16 vCPUs (AMD EPYC).", "r²SCAN+rVV10 single point of the bulk crystal in our DFT code, with a search for lower electronic states (1 atoms): 7 s on 16 vCPUs (Intel Xeon 6975P-C).", "rev-vdW-DF2 single point of the bulk crystal in our DFT code, with a search for lower electronic states (1 atoms): 9 s on 16 vCPUs (Intel Xeon 6975P-C).", "RPBE single point of the bulk crystal in our DFT code, with a search for lower electronic states (1 atoms): 7 s on 16 vCPUs (Intel Xeon 6975P-C)."]}